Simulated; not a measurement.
{"formula": "AlTi4N3", "space_group": "P6_3/mmc", "property": "relaxed structure and ground state", "method": {"name": "rev-vdW-DF2", "program": "VASP 6.6.1", "in_general": "The crystal is relaxed with density functional theory in VASP, a plane-wave PAW code, using rev-vdW-DF2, a nonlocal van der Waals functional, with spin. DFT starts from a learned potential's guess (PET-MAD or PET-OMat) where that lies near the starting structure, and from the starting structure too where the guess goes far. A few collinear magnetic orders are tried wherever a moment survives, and the relaxation keeps the starting symmetry unless such an order lowers it. All this is at 0 K, for perfectly ordered crystals, without zero-point energy, spin–orbit coupling or a Hubbard U. VASP gives the energies, forces and stresses, and our own optimiser moves the atoms and the cell, with the stress corrected for the finite cutoff."}, "structure": {"cell": {"a": 2.979, "c": 23.364}, "sites": [["Al", "2c", "1/3", "2/3", 0.25], ["Ti", "4e", 0, 0, 0.1542], ["Ti", "4f", "1/3", "2/3", 0.0537], ["N", "2a", 0, 0, 0], ["N", "4f", "1/3", "2/3", 0.6055]], "relaxed_in": "rev-vdW-DF2", "starting_structure": "a measured one from the Crystallography Open Database", "before_relaxation": {"space_group": "P6_3/mmc", "cell": {"a": 2.991, "c": 23.396}, "sites": [["Al", "2c", "1/3", "2/3", 0.25], ["Ti", "4e", 0, 0, 0.1547], ["Ti", "4f", "1/3", "2/3", 0.0542], ["N", "2a", 0, 0, 0], ["N", "4f", "1/3", "2/3", 0.605]]}}, "values": {"volume_Å3_per_atom": 11.22, "density_g_per_cm3": 4.82, "formation_energy_eV_per_atom": -1.625, "band_gap_eV": 0.0, "magnetic_order": "none"}, "measured": ["Measured at an unlisted temperature: a = 2.991 Å and c = 23.396 Å (Rawn et al., Materials Research Bulletin 35, 1785, 2000; COD 1526338). The relaxed volume is 0.9% smaller. In the measured cell, the relaxed fractional coordinates put every atom within 0.02 Å of its measured place."], "notes_on_the_results": {"notes": ["Relaxed AlTi₄N₃: space group P6_3/mmc, 16 atoms in the primitive cell, 11.22 Å³ per atom, 4.82 g/cm³", "Neighbours: Al has 6 Ti at 2.82 Å and 6 Al at 2.98 Å [anticuboctahedron]. Ti1 has 3 N at 2.06 Å, 3 Al at 2.82 Å and 9 Ti (3 at 2.91 and 6 at 2.98 Å). Ti2 has 6 N (3 at 2.10 and 3 at 2.13 Å) and 12 Ti (3 at 2.91, 6 at 2.98 and 3 at 3.04 Å) [TiN₆ octahedron]. N1 has 6 Ti at 2.13 Å. N2 has 6 Ti (3 at 2.06 and 3 at 2.10 Å).", "Formation energy: −1.625 eV per atom, from fcc Al (space group Fm-3m), ω-Ti (space group P6/mmm; rev-vdW-DF2 puts this form 11 meV per atom lower than hcp Ti) and N₂ molecules.", "Magnetism: no moments. No lower state came from starting with parallel spins.", "Band gap (rev-vdW-DF2): none, as the valence and conduction bands overlap, by at least 0.35 eV. The density of states at the Fermi level, averaged over about 0.1 eV, is 0.15 per eV per atom."]}, "run_times": {"this_calculation": ["VASP, rev-vdW-DF2 single point, 4 runs (16 atoms): from 49 s (36 k-points, spin-polarised, light settings) to 2.5 min (242 k-points, spin-polarised, light settings) on 32 vCPUs, summing to 7.1 min.", "The learned potential PET-OMat, finite-difference Hessian to precondition DFT's relaxation (16 atoms): 10 s on 4 vCPUs (Intel Xeon).", "VASP, rev-vdW-DF2 relaxation (16 atoms, 200 k-points, 3 steps): 4.3 min on 32 vCPUs (AMD EPYC).", "VASP, rev-vdW-DF2 single point with band energies (16 atoms, 338 k-points, bands at 383 k-points): 12 min on 32 vCPUs (AMD EPYC).", "Together these used 12 vCPU-hours."]}}